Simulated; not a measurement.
{"formula": "N2S3Cl2", "space_group": "P2_1", "property": "relaxed structure and formation energy", "method": {"name": "r²SCAN+rVV10", "program": "dft", "known_error": "On crystals of molecules or chains in our tests, it missed measured formation enthalpies by 0.07 eV per atom and volumes by 3% on average. Its competing phases and elements may have used any of our builds. Put on one zero, their energies agreed within 0.13 meV per atom in nine of ten, but about one magnetic run in fifty ended in another state."}, "notes": ["The hull is built from a list of measured and predicted phases of these elements, in the same method. Most of those were relaxed by a learned potential and then loosely by DFT, which in a few left the potential's cell as it was.", "The cohesive energy is relative to free atoms, and not to free molecules.", "A label such as N1 counts that element's sites, in the structure's order.", "Our list of phases has no other structure of this formula, so none was compared."], "caution": "Some of these results are doubtful; see the notes after them.", "values": {"formation_energy_eV_per_atom": 0.131, "energy_above_hull_meV_per_atom": 297, "cohesive_energy_eV_per_atom": 2.93, "band_gap_eV": 1.7, "gap_is_direct": false, "least_direct_gap_eV": 1.98, "density_g_per_cm3": 2.21, "volume_Å3_per_atom": 20.96, "magnetic_order": "none", "dimensions_of_bonding": 0, "is_polar": true, "nearest_neighbours_Å": {"N–S": 1.55, "S–Cl": 2.26}, "neighbours": {"N1 and N2": "2 S at 1.55 to 1.63 Å (119 to 122° apart)", "S1": "1 N at 1.61 Å and 1 S at 2.15 Å (N–S–S 95°)", "S2": "1 N at 1.57 Å, 1 S at 2.15 Å and 1 Cl at 2.26 Å", "S3": "2 N at 1.55 and 1.63 Å (105° apart) and 1 Cl at 2.77 Å", "Cl1": "1 S at 2.77 Å", "Cl2": "1 S at 2.26 Å"}, "lowest_mixture_of_other_formulas": [{"formula": "S2Cl2", "space_group": "Fdd2", "share_of_atoms": 0.571, "formation_energy_eV_per_atom": -0.269, "structure_is_from": "the Materials Project"}, {"formula": "N2", "space_group": "P4_2/mnm", "share_of_atoms": 0.286, "formation_energy_eV_per_atom": -0.047, "structure_is_from": "the Materials Project"}, {"formula": "S", "share_of_atoms": 0.143}], "energy_above_that_mixture_meV_per_atom": 297}, "structure": {"cell": {"a": 5.421, "b": 8.609, "c": 6.47, "beta": 103.62}, "sites": [["N", "2a", 0.2399, 0, 0.4788], ["N", "2a", 0.256, 0.2921, 0.4563], ["S", "2a", 0.1155, 0.2619, 0.2108], ["S", "2a", 0.1492, 0.0129, 0.2306], ["S", "2a", 0.3187, 0.1571, 0.6187], ["Cl", "2a", 0.1048, 0.6345, 0.2137], ["Cl", "2a", 0.492, 0.9763, 0.0951]], "relaxed_in": "r²SCAN+rVV10", "before_relaxation": {"source": "a calculated one from the Materials Project", "space_group": "P2_1", "cell": {"a": 5.701, "b": 9.154, "c": 6.667, "beta": 101.62}, "sites": [["N", "2a", 0.2353, 0, 0.4729], ["N", "2a", 0.2489, 0.2757, 0.4498], ["S", "2a", 0.1233, 0.2475, 0.2133], ["S", "2a", 0.1623, 0.0106, 0.2328], ["S", "2a", 0.3029, 0.1487, 0.6084], ["Cl", "2a", 0.0757, 0.6269, 0.1915], ["Cl", "2a", 0.4905, 0.9778, 0.1066]]}}, "notes_on_the_results": {"notes": ["DFT reaches this structure both by itself and after a learned potential has taken the relaxation's first steps. No distortion of lower symmetry was looked for, except any that an order of spins or orbitals brings, so the crystal may be unstable against one.", "Through its 1 N, S1 shares a corner with 1 S (S–N–S 122°). Through its 1 N and 1 Cl, S2 shares a corner with 1 S (S–N–S 119°). Through its 2 N and 1 Cl, S3 shares corners with 2 S (S–N–S 119 to 122°).", "The strongest bonds, judged by their lengths, form separate N₂S₃Cl₂ groups, and the shortest contact between those is S–Cl at 2.94 Å.", "The formation energy is relative to N₂ molecules, orthorhombic S₈ and Cl₂ molecules.", "No moments survive from a start with parallel spins.", "The band gap is indirect, from Γ to a point near k = (0.51, 0, −0.24). The least direct gap lies at a point near k = (0.4, 0.02, −0.21). Here k is in the reciprocal axes of the conventional cell.", "In our tests on crystals of molecules, so narrow a gap in r²SCAN+rVV10 was typically 25 to 40% narrower than HSE06's, which may itself be too narrow."]}, "run_times": {"relaxation_and_ground_state": ["r²SCAN+rVV10 single point, 2 runs (14 atoms, 36 k-points, spin-polarised): 33 to 36 s each on 4 vCPUs (Intel Xeon).", "r²SCAN+rVV10 relaxation, 5 runs (14 atoms): from 6 s (36 k-points, 2 steps) to 17 s (36 k-points, 14 steps) on 16 vCPUs (AMD EPYC), summing to 47 s.", "r²SCAN+rVV10 single point with band energies, 3 runs (14 atoms, 36 k-points): from 6 s (bands at 36 k-points) to 14 s (bands at 98 k-points) on 16 vCPUs, summing to 30 s.", "r²SCAN+rVV10 single point with band energies (14 atoms, 36 k-points, bands at 15 k-points): 24 s on 4 vCPUs (Intel Xeon).", "Together these used 27 vCPU-minutes."]}}